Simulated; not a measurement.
{"formula": "Zr4CoZn3", "space_group": "P4/mmm", "property": "electric field gradients and quadrupole couplings", "method": {"name": "r²SCAN", "program": "dft", "known_error": "In our tests on 74 crystals, none a known magnet or with a U, 83 quadrupole couplings lay typically 10% from the measured ones, but small ones can be far off, and in four salts with nearly degenerate d orbitals Fe's Mössbauer splittings were mostly 1.6 to 3 times too large."}, "notes": ["The gradients are for atoms at rest. Vzz is the tensor's principal value of largest size. A coupling is the size of eQVzz/h, for the isotope's tabulated quadrupole moment Q (Stone, IAEA, INDC(NDS)-0833, 2021). A site's number counts its element's sites in the structure's order.", "The gradients are those of the magnetic state, whose order, uneven filling of the orbitals or slight distortion can give a site a gradient or an asymmetry that the structure's symmetry forbids. Where it makes a site's atoms differ, the largest is given. An NQR line leaves out the hyperfine field of that order, which would split it.", "The remaining notes are on the crystal's structure and ground state.", "r²SCAN puts the magnetic metals Cr, Fe and Co too low in energy beside many of their compounds, so one that has been made can seem unstable, most of all where that element is among its competing phases.", "r²SCAN can give a metal moments that are too large, or that the real one lacks, and can choose the wrong order."], "caution": "Some of these results are doubtful; see the notes after them.", "values": {"sites": {"Zr1": {"Vzz_1e21_V_per_m2": 0.07, "asymmetry": 0.0, "isotope": "91Zr", "quadrupole_coupling_size_MHz": 0.296, "highest_NQR_line_MHz": 0.089}, "Zr2": {"Vzz_1e21_V_per_m2": -0.72, "asymmetry": 0.0, "isotope": "91Zr", "quadrupole_coupling_size_MHz": 3.06, "highest_NQR_line_MHz": 0.918}, "Co": {"Vzz_1e21_V_per_m2": -1.97, "asymmetry": 0.0, "Vzz_axis": "along c", "isotope": "59Co", "quadrupole_coupling_size_MHz": 20.0, "highest_NQR_line_MHz": 4.29}, "Zn1": {"Vzz_1e21_V_per_m2": 0.28, "asymmetry": 0.0, "isotope": "67Zn", "quadrupole_coupling_size_MHz": 0.829, "highest_NQR_line_MHz": 0.249}, "Zn2": {"Vzz_1e21_V_per_m2": -0.2, "asymmetry": 0.0, "isotope": "67Zn", "quadrupole_coupling_size_MHz": 0.583, "highest_NQR_line_MHz": 0.175}}}, "structure": {"cell": {"a": 3.28, "c": 13.328}, "sites": [["Zr", "2g", 0, 0, 0.1182], ["Zr", "2g", 0, 0, 0.3727], ["Co", "1c", 0.5, 0.5, 0], ["Zn", "1d", 0.5, 0.5, 0.5], ["Zn", "2h", 0.5, 0.5, 0.2453]], "relaxed_in": "r²SCAN", "starting_structure": "a calculated one from the Alexandria database"}, "ground_state": {"method": "r²SCAN", "program": "dft", "energy_above_hull_meV_per_atom": 12, "magnetic_order": "antiferromagnetic"}, "notes_on_the_results": {"notes": ["By Löwdin's projections, Co's d orbitals hold 7.74 electrons, and dxy + dx²−y² − (dxz + dyz)/2 − dz² is −0.03, with z along the axis of Vzz. These counts move charge from anions to cations, so they compare only between sites with like neighbours, and to about 0.03 electron. A positive imbalance makes Vzz more positive, but uneven p orbitals, which aren't counted, often outweigh it.", "At Zr1, Zr2, Zn1 and Zn2, a coarser mesh of k-points may change the gradient by up to a quarter, or by 0.04 × 10²¹ V/m² where it is small."]}, "run_times": {"this_property": ["r²SCAN single point with electric field gradients, 2 runs (16 atoms, spin-polarised): 38 s (324 k-points) and 50 s (784 k-points) on 16 vCPUs (AMD EPYC).", "r²SCAN single point (16 atoms, 338 k-points, spin-polarised): 45 s on 16 vCPUs (AMD EPYC).", "Together these used 35 vCPU-minutes."]}}